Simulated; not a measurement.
{"formula": "MnPd5Bi", "space_group": "P4/mmm", "property": "relaxed structure and formation energy", "method": {"name": "r²SCAN", "program": "dft", "known_error": "On magnetic metals in our tests, it missed measured formation enthalpies by 0.08 eV per atom and volumes by 2% on average. Its competing phases and elements may have used any of our builds. Put on one zero, their energies agreed within 0.13 meV per atom in nine of ten, but about one magnetic run in fifty ended in another state."}, "notes": ["A learned potential took the relaxation's first steps, and DFT finished it. No distortion of lower symmetry was looked for, except any that an order of spins or orbitals brings, so the crystal may be unstable against one.", "The values with spin–orbit coupling rest on a further run, with no atom moved and the spins started along c. All the others leave it out. In our tests on four compounds of Pb, formation energies lay 0.12 eV per atom below measured enthalpies on average without the coupling, and 0.03 below with it.", "The hull is built from a list of measured and predicted phases of these elements, in the same method. Most of those were relaxed by a learned potential and then loosely by DFT, which in a few left the potential's cell as it was.", "In our tests the cohesive energies of 22 transition metals missed by 0.4 eV per atom on average, and a compound carries its elements' errors in proportion.", "Without spin–orbit coupling, which lowers free atoms of Tl, Pb, Bi and Po, the cohesive energy is too high.", "The states at the Fermi level are averaged over about 0.1 eV.", "A label such as Pd1 counts that element's sites, in the structure's order.", "The formation energy is relative to antiferromagnetic δ-Mn (lower in r²SCAN than its usual form), fcc Pd (ferromagnetic in r²SCAN, unlike the real metal; the moments lower that metal by about 10 meV per Pd atom) and rhombohedral Bi.", "Our list of phases has no other structure of this formula, so none was compared.", "r²SCAN can give a metal moments that are too large, or that the real one lacks, and can choose the wrong order."], "structure": {"cell": {"a": 3.975, "c": 7.655}, "sites": [["Mn", "1a", 0, 0, 0], ["Pd", "1c", 0.5, 0.5, 0], ["Pd", "4i", 0, 0.5, 0.2493], ["Bi", "1d", 0.5, 0.5, 0.5]], "relaxed_in": "r²SCAN", "before_relaxation": {"source": "a calculated one from the Alexandria database", "space_group": "P4/mmm", "cell": {"a": 3.988, "c": 7.772}, "sites": [["Mn", "1a", 0, 0, 0], ["Pd", "1c", 0.5, 0.5, 0], ["Pd", "4i", 0, 0.5, 0.2482], ["Bi", "1d", 0.5, 0.5, 0.5]]}}, "values": {"formation_energy_eV_per_atom": -0.317, "energy_above_hull_meV_per_atom": 17, "cohesive_energy_eV_per_atom": 4.03, "band_gap_eV": 0.0, "states_at_fermi_level_per_eV_per_atom": 0.34, "unenhanced_sommerfeld_coefficient_mJ_per_K2_per_mol_of_atoms": 0.81, "density_g_per_cm3": 10.93, "volume_Å3_per_atom": 17.28, "magnetic_order": "ferromagnetic", "kind_of_order_is_decided_in_this_method": true, "net_moment_μB_per_formula_unit": 4.65, "formation_energy_with_spin_orbit_eV_per_atom": -0.293, "band_gap_with_spin_orbit_eV": 0.0, "states_at_fermi_level_with_spin_orbit_per_eV_per_atom": 0.36, "dimensions_of_bonding": 3, "is_polar": false, "nearest_neighbours_Å": {"Mn–Pd": 2.76, "Pd–Bi": 2.76, "Pd–Pd": 2.76}, "neighbours": {"Mn": "12 Pd (8 at 2.76 and 4 at 2.81 Å) [cuboctahedron]", "Pd1": "8 Pd at 2.76 Å and 4 Mn at 2.81 Å [cuboctahedron]", "Pd2": "2 Mn at 2.76 Å, 6 Pd (2 at 2.76 and 4 at 2.81 Å) and 2 Bi at 2.76 Å", "Bi": "8 Pd at 2.76 Å [distorted cube]"}, "shortest_distances_of_other_pairs_Å": {"Mn–Mn": 3.98, "Bi–Bi": 3.98}, "lowest_mixture_of_other_formulas": [{"formula": "MnPd9Bi2", "space_group": "P4/mmm", "share_of_atoms": 0.429, "formation_energy_eV_per_atom": -0.29, "structure_is_from": "Alexandria"}, {"formula": "MnPd2", "space_group": "Pnma", "share_of_atoms": 0.321, "formation_energy_eV_per_atom": -0.454, "structure_is_from": "the Materials Project"}, {"formula": "Pd5Bi2", "space_group": "C2/m", "share_of_atoms": 0.25, "formation_energy_eV_per_atom": -0.256, "structure_is_from": "the Materials Project"}], "energy_above_that_mixture_meV_per_atom": 17}, "run_times": {"relaxation_and_ground_state": ["The learned potential PET-OMat, first guess at the structure, which DFT may not use (7 atoms): 11 s on 4 vCPUs (AMD EPYC).", "r²SCAN single point, 10 runs (spin-polarised): from 9 s (7 atoms, 64 k-points) to 29 s (7 atoms, 800 k-points) on 4 vCPUs (AMD EPYC), summing to 3.0 min.", "r²SCAN single point, 5 runs (spin-polarised): from 11 s (14 atoms, 150 k-points, light settings) to 29 s (28 atoms, 200 k-points) on 16 vCPUs (AMD EPYC), summing to 1.8 min.", "r²SCAN relaxation, 3 runs (7 atoms, spin-polarised): from 11 s (294 k-points, 6 steps) to 20 s (810 k-points, 4 steps) on 16 vCPUs (AMD EPYC), summing to 45 s.", "r²SCAN single point (28 atoms, 196 k-points, spin-polarised): 9.3 min on 32 vCPUs (Intel Xeon).", "r²SCAN single point with band energies (7 atoms, 800 k-points, bands at 186 k-points, spin-polarised): 14 s on 16 vCPUs (AMD EPYC).", "r²SCAN single point with density of states (7 atoms, 144 k-points, 1,152-point k-mesh for the density of states, spin-polarised): 24 s on 4 vCPUs (AMD EPYC).", "r²SCAN+SOC single point with density of states (7 atoms, 144 k-points, 1,152-point k-mesh for the density of states): 25 s on 16 vCPUs (AMD EPYC).", "Together these used 6.1 vCPU-hours."]}}